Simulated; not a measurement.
{"stack_from_the_bottom_up": "IrAl(110) | about 7.5 N atoms per nm² | IrAl(110)", "subject": "The electrical resistance and the adhesion of a join that holds foreign atoms, such as an etch, a precursor or the air leaves, as at the floor of a via in a chip's wiring.", "series": ["Conductors on both sides of about 7.5 N atoms per nm² (what changes is the conductor)", "About 7.5 foreign atoms per nm² between two crystals of IrAl(110) (what changes is their element)"], "method": {"structure": "Plane-wave PAW r²SCAN in our DFT code, at 0 K, with a smooth cutoff centred on 570 eV and no spin–orbit coupling. The slab has 105 atoms and 63 Å², with vacuum beyond it and a dipole correction. Its crystals share one plane lattice, at which each bulk was relaxed along the normal. Each lead's outer planes keep that bulk's spacing, and the upper ones move as one block. The rest was relaxed with 12 k-points in the plane and 0.2 eV of Gaussian smearing, without spin.", "search": "The learned potentials PET-MAD-XS and PET-MAD proposed forms, in 1,305 relaxations and short anneals. Those varied each crystal's translation and twin, the foreign atoms' places, those of a compound's unlike atoms, and the number of each lead's atoms at its face (by whole formula units), which come from or go to its bulk. The first, independent searches ended 0.01, 0.15, 0.15 and 0.15 J/m² over PET-MAD's lowest, and others went on from their forms, so a lower one may well exist. r²SCAN relaxed 14 forms, and the lowest that kept both leads' crystals whole is given. The faces, their orientation and the repeat were chosen, and the foreign atoms were kept at the join and from forming a gas's molecules, so their loss wasn't tried.", "resistance": "Landauer transmission at zero bias between two semi-infinite perfect crystals, from plane-wave PAW DFT in our DFT code, in r²SCAN, PBEsol, LAK (the meta-GGA of Lebeda, Aschebrock and Kümmel) and PBEsol+SOC (with spin–orbit coupling), all on one structure. The junction's potential comes from a slab of 205 atoms, with about 15 Å or more of each crystal, k-points that span 38 Å or more, a Gaussian smearing of 0.1 eV and no search for lower electronic states. Each crystal's potential comes from a bulk run of its own. The plane waves fade out smoothly around 570 eV in r²SCAN, 480 eV in PBEsol, 570 eV in LAK and 480 eV in PBEsol+SOC. The conductance per area, G, is averaged over the electrons' energies at 300 K, with the atoms at rest, and is summed over 86 inequivalent k-points in r²SCAN, on a fixed mesh of 14×12. With G₁ and G₂ the perfect crystals' ballistic conductances, the specific resistance is 1/G − (1/G₁ + 1/G₂)/2, a formula that takes the arriving electrons' directions to be randomised. 1 fΩ m² is 10⁻¹⁵ Ω m².", "adhesion": "The work of separation is the least that was found for a cut at the join, with the foreign atoms free to take any place on either face, so a fast crack may need more. The leads' atoms only relax after each such move, though that can rebuild a face. None comes from or goes to the bulk on parting, so the faces keep any vacancies of the join. The potentials relaxed 988 partings, and r²SCAN their best 6. Those came from two independent searches, whose works differed by 0.03 J/m² (1.0%). They tried other places for the foreign atoms only in cuts that ran among them or within about a plane of the nearest, though then from any depth, and only relaxed the other cuts. Each half keeps the stack's plane lattice, and was shaken and relaxed by r²SCAN, with no other search for reconstructions. The energies are single points with 26 k-points and 0.15 eV of smearing, extrapolated to none, each with a search for lower electronic states, which tries other magnetic orders in r²SCAN only. PBEsol and RPBE use r²SCAN's structures, scaled evenly to their own mean volume of the two leads."}, "checks_and_errors": {"resistance": "This method missed its lab check. On sharp joins of 27 pairs of elemental metals, the main method differed from the resistances measured in cold, mostly sputtered multilayers by a factor of 1.8 on average, with 16 too high, and several off by over threefold. A magnet counted by a quarter of the sum of its two spins' resistances. Without the 4 pairs that mix most in those samples the mean factor was 1.6. Where two pairs' measurements differ by over 75%, it ordered them rightly 83% of the time. Through a layer of h-BN it was many orders of magnitude under the one measurement, whose transferred sheet may not have been in clean contact. We found no usable measurement for a conducting liner, a residue or a compound's join. As a second code, SIESTA with TBtrans repeated 88 of our smaller junctions in PBEsol, on the same structures and by the same formula. Of those, 53 had a liner or residue, and 81 were drawn at random. It gave no result on 2 more. It hadn't finished 2 more. Our DFT code's whole resistance differed from SIESTA's by a median 1.9%, and by at most 17%.", "adhesion": "Works of adhesion missed our lab check, on 12 similar pairs, nearly all with Cu. Clean cells at 0 K differed from the measurements, most of which were made hot, by 99% of their size on average (10 too high).", "our_tests_of_these_stacks": "In 12 stacks, longer leads with refined k-points moved the resistance by under 4%, but by 9% through graphene. In eight, denser k-points moved the work by under 1%. The structure is far less sure. Nearly tied forms have differed twofold in resistance. In ten such joins a repeat of 1.6 to 2 times the area, with nearly the same amount, changed the resistance by a median 11% and by up to 33%. It changed the work by a median 11% and by up to 43%, except that the weakest join's doubled. Those changes include any misses of the searches. In 12 drawn at random, a search of twice the effort from another seed ended over 0.01 J/m² lower twice and higher twice, by up to 0.09 J/m² (about 4% of a typical work). ", "limits": "A join with foreign atoms is in the lowest form that was found with the conductors' faces free to rearrange, and not as a process would leave it. Leads of one conductor are aligned or twinned, so their clean join has no ordinary grain boundary and little or no resistance, whereas two conductors' has its own. The repeat is too small for wide islands. Semilocal functionals can make an oxide or a halide conduct too well."}, "layers_in_r²SCAN": {"lower IrAl": {"crystal": "CsCl type", "surface_cells": 5, "principal_strains_in_the_plane_percent": [0.0, 0.0], "strain_along_the_normal_percent": 0.0}, "N": {"atoms": {"N": 5}, "atoms_per_nm2": 7.9, "range_of_their_heights_A": 2.14}, "upper IrAl": {"crystal": "CsCl type", "surface_cells": 5, "principal_strains_in_the_plane_percent": [0.0, 0.0], "strain_along_the_normal_percent": 0.0, "least_angle_between_its_closest_rows_and_those_of_the_crystal_below_deg": 0}, "the_conductor's_atoms_at_the_join_beyond_two_perfect_faces": 0}, "resistance": {"by_method": {"r²SCAN": {"specific_resistance_fOhm_m2": 7.68, "conductance_per_fOhm_m2": 0.09155, "perfect_crystal's_ballistic_conductance_per_fOhm_m2": 0.308, "percent_of_channels_reflected": 70.3, "change_in_the_resistance_on_every_other_k_point_percent": 5.6}, "PBEsol": {"specific_resistance_fOhm_m2": 7.09, "conductance_per_fOhm_m2": 0.09819, "perfect_crystal's_ballistic_conductance_per_fOhm_m2": 0.324, "percent_of_channels_reflected": 69.7, "program's_estimate_of_the_k_sum's_error_in_the_conductance_percent": 0.8}, "LAK": {"specific_resistance_fOhm_m2": 8.99, "conductance_per_fOhm_m2": 0.0798, "perfect_crystal's_ballistic_conductance_per_fOhm_m2": 0.282, "percent_of_channels_reflected": 71.7, "change_in_the_resistance_on_every_other_k_point_percent": 2.8}, "PBEsol+SOC": {"specific_resistance_fOhm_m2": 8.15, "conductance_per_fOhm_m2": 0.08715, "perfect_crystal's_ballistic_conductance_per_fOhm_m2": 0.301, "percent_of_channels_reflected": 71.1, "change_in_the_resistance_on_every_other_k_point_percent": 5.9}}, "range_across_methods_as_percent_of_their_mean": 23.7, "what_it_adds_to_a_via_of_10_by_10_nm_in_r²SCAN_ohm": 76.8}, "adhesion": {"the weakest cut": {"work_of_separation_J_m2": {"r²SCAN": 2.63, "PBEsol": 2.91, "RPBE": 1.94}, "N_atoms_on_each_half": {"lower": 2, "upper": 3}, "outer_layers_of_each_relaxed_half_ending_at_its_face": {"lower": "5 Al + 5 Ir / 5 Al + 5 Ir / 2 N", "upper": "5 Al + 5 Ir / 5 Al + 5 Ir + 3 N (over 1.4 Å)"}, "work_functions_of_the_parted_faces_in_r²SCAN_eV": {"lower half": 5.22, "upper half": 5.3}}}, "other_low_forms": [{"r²SCAN_energy_over_the_given_form_J_m2": 0.016, "r²SCAN_specific_resistance_fOhm_m2": 12.5}], "with_copper_for_comparison": {"Cu(111) | about 7.5 N atoms per nm² | Cu(111)": {"specific_resistance_fOhm_m2": {"r²SCAN": 1.45, "PBEsol": 1.42, "LAK": 1.49}, "work_of_separation_J_m2": {"r²SCAN": 2.31, "PBEsol": 2.48, "RPBE": 1.54}, "notes": ["On parting, 9 Cu of the leads moved by over 1 Å (up to 2.1), and the work includes whatever that rebuilding gains."]}}, "bonds_and_charges_in_r²SCAN": {"N": {"its_atoms": {"N": {"atoms": 5, "mean_bader_charge_e": -2.07}}, "their_neighbours": {"N-N": {"shortest_A": 2.61}, "N-Al": {"shortest_A": 1.86, "within_2.3_A": {"for_each_atom": 3.8, "mean_A": 1.98}}, "N-Ir": {"shortest_A": 2.07, "within_2.54_A": {"for_each_atom": 2.0, "mean_A": 2.1}}}, "the_leads'_atoms_within_its_range_of_heights": {"Ir": {"atoms": 5, "mean_bader_charge_e": -1.56}, "Al": {"atoms": 5, "mean_bader_charge_e": 2.4}}, "the_leads'_atoms_that_it_touches_beyond_that_range": {"Al": {"atoms": 6, "mean_bader_charge_e": 2.37}, "Ir": {"atoms": 5, "mean_bader_charge_e": -1.58}}}, "the leads' deeper relaxed planes": {"lower IrAl": {"Al": {"atoms": 10, "mean_bader_charge_e": 2.33}, "Ir": {"atoms": 10, "mean_bader_charge_e": -2.25}}, "upper IrAl": {"Ir": {"atoms": 8, "mean_bader_charge_e": -2.19}, "Al": {"atoms": 7, "mean_bader_charge_e": 2.33}}}, "net_bader_charge_e_per_nm2": {"N": -16.4}}, "notes": ["From the bottom up, the repeat's layers of atoms around the N are 5 Al + 5 Ir / 5 Al + 5 Ir / 3 N / 5 Al + 5 Ir (over 0.7 Å) / 2 N / 5 Al + 5 Ir / 5 Al + 5 Ir, with 2.1, 1.3, 1.1, 1.0, 1.3 and 2.1 Å between their mean heights. The plane there that the fewest bonds between the leads' atoms cross has 59% as many as in the lower crystal, counting a bond as fading from 2.67 to 2.98 Å.", "On parting, 1 Ir of the leads moved by over 1 Å (up to 1.1), and the work includes whatever that rebuilding gains."], "structure": {"about": "The relaxed slab. Its first 20 atoms and its next 20 are perfect crystal, which the lower and the upper lead continue.", "cell_A": [[7.3328, 0.0, 0.0], [2.4443, 8.6418, 0.0], [0.0, 0.0, 33.0]], "atoms_A": [["Al", 7.333, 2.593, 8.617], ["Al", 2.444, 6.049, 8.617], ["Al", 2.444, 0.864, 8.617], ["Al", 4.889, 4.321, 8.617], ["Al", 7.333, 7.778, 8.617], ["Ir", 4.889, 1.728, 8.617], ["Ir", 7.333, 5.185, 8.617], ["Ir", 0.0, 0.0, 8.617], ["Ir", 2.444, 3.457, 8.617], ["Ir", 4.889, 6.913, 8.617], ["Al", 6.111, 0.864, 6.5], ["Al", 1.222, 4.321, 6.5], ["Al", 3.666, 7.778, 6.5], ["Al", 3.666, 2.593, 6.5], ["Al", 6.111, 6.049, 6.5], ["Ir", 3.666, 0.0, 6.5], ["Ir", 6.111, 3.457, 6.5], ["Ir", 8.555, 6.913, 6.5], ["Ir", 1.222, 1.728, 6.5], ["Ir", 3.666, 5.185, 6.5], ["Ir", 1.709, 2.462, 23.876], ["Ir", 4.153, 5.919, 23.876], ["Ir", 4.153, 0.733, 23.876], ["Ir", 6.598, 4.19, 23.876], ["Ir", 9.042, 7.647, 23.876], ["Al", 4.153, 3.326, 23.876], ["Al", 6.598, 6.783, 23.876], ["Al", 6.598, 1.598, 23.876], ["Al", 1.709, 5.054, 23.876], ["Al", 4.153, 8.511, 23.876], ["Ir", 2.931, 4.19, 25.992], ["Ir", 5.376, 7.647, 25.992], ["Ir", 5.376, 2.462, 25.992], ["Ir", 7.82, 5.919, 25.992], ["Ir", 0.487, 0.733, 25.992], ["Al", 5.376, 5.054, 25.992], ["Al", 7.82, 8.511, 25.992], ["Al", 7.82, 3.326, 25.992], ["Al", 2.931, 6.783, 25.992], ["Al", 2.931, 1.598, 25.992], ["Al", 3.594, 7.835, 15.13], ["Al", 3.795, 2.534, 15.034], ["Al", 6.007, 6.076, 14.945], ["Al", 6.235, 0.886, 15.123], ["Al", 8.537, 4.315, 14.982], ["Ir", 8.455, 6.786, 14.746], ["Ir", 1.304, 1.779, 15.089], ["Ir", 3.617, 5.06, 14.766], ["Ir", 6.005, 8.545, 14.887], ["Ir", 6.125, 3.546, 15.05], ["Al", 2.426, 6.014, 12.794], ["Al", 2.402, 0.852, 12.89], ["Al", 4.908, 4.266, 12.829], ["Al", 7.277, 7.768, 12.822], ["Al", 7.329, 2.574, 12.945], ["Ir", 7.306, 5.144, 12.778], ["Ir", 9.757, 8.631, 12.895], ["Ir", 2.435, 3.406, 12.809], ["Ir", 4.839, 6.888, 12.815], ["Ir", 4.89, 1.7, 12.869], ["Al", 1.216, 4.297, 10.718], ["Al", 3.654, 7.78, 10.727], ["Al", 3.666, 2.578, 10.727], ["Al", 6.094, 6.041, 10.718], ["Al", 6.114, 0.861, 10.736], ["Ir", 6.11, 3.437, 10.722], ["Ir", 8.549, 6.918, 10.723], ["Ir", 1.211, 1.712, 10.741], ["Ir", 3.659, 5.174, 10.713], ["Ir", 3.662, 0.004, 10.732], ["Ir", 7.237, 5.392, 16.973], ["Ir", 0.529, 0.644, 17.672], ["Ir", 2.594, 3.562, 16.995], ["Ir", 5.342, 7.478, 17.544], ["Ir", 5.207, 2.47, 17.598], ["Al", 2.429, 6.416, 17.206], ["Al", 2.935, 1.221, 17.334], ["Al", 4.823, 4.91, 17.329], ["Al", 7.726, 8.261, 17.469], ["Al", 7.573, 3.015, 17.312], ["Ir", 9.139, 7.797, 19.868], ["Ir", 1.693, 2.425, 19.56], ["Ir", 4.268, 6.011, 19.831], ["Ir", 4.176, 0.708, 19.631], ["Ir", 6.515, 4.159, 19.551], ["Al", 4.223, 8.507, 19.669], ["Al", 4.029, 3.383, 19.584], ["Al", 6.686, 6.739, 19.554], ["Al", 6.58, 1.631, 19.624], ["Al", 1.613, 5.045, 19.512], ["Ir", 0.51, 0.783, 21.814], ["Ir", 2.924, 4.2, 21.736], ["Ir", 5.421, 7.669, 21.799], ["Ir", 5.355, 2.466, 21.754], ["Ir", 7.838, 5.919, 21.733], ["Al", 2.919, 1.62, 21.736], ["Al", 5.419, 5.043, 21.774], ["Al", 7.814, 8.537, 21.804], ["Al", 7.818, 3.341, 21.692], ["Al", 2.962, 6.797, 21.818], ["N", 4.061, 6.412, 16.319], ["N", 4.704, 1.006, 16.226], ["N", 9.237, 8.035, 16.307], ["N", 8.302, 6.56, 18.365], ["N", 3.116, 5.063, 18.349]]}, "run_times": ["r²SCAN relaxation of a bulk crystal, in our DFT code (2 atoms): 9 s on 16 vCPUs (AMD EPYC).", "r²SCAN relaxation of the bulk crystals on their common plane lattice, in our DFT code (2 atoms): 13 s on 16 vCPUs (Intel Xeon).", "search for the stack's forms with the learned potentials PET-MAD-XS and PET-MAD, 7 runs (105 atoms): 972 to 1,995 s each on 16 vCPUs (AMD EPYC, Intel Xeon).", "r²SCAN relaxation of the stack, in our DFT code, 14 runs (101 to 111 atoms): 211 to 3,792 s each on 16 vCPUs (AMD EPYC, Intel Xeon).", "r²SCAN single point of a strained bulk crystal, in our DFT code (2 atoms): 19 s on 16 vCPUs (AMD EPYC).", "r²SCAN single point, in our DFT code, 4 runs (52 to 105 atoms): 410 to 2,069 s each on 16 vCPUs (AMD EPYC, Intel Xeon).", "search for the weakest cut with the learned potentials PET-MAD-XS and PET-MAD, 2 runs (105 atoms): 248 to 254 s each on 16 vCPUs (AMD EPYC).", "r²SCAN relaxation of one of the parted halves, in our DFT code, 12 runs (42 to 63 atoms): 59 to 315 s each on 16 vCPUs (AMD EPYC, Intel Xeon).", "PBEsol relaxation of a bulk crystal, in our DFT code (2 atoms): 21 s on 16 vCPUs (Intel Xeon).", "PBEsol single point, in our DFT code, 3 runs (52 to 105 atoms): 245 to 1,418 s each on 16 vCPUs (AMD EPYC, Intel Xeon).", "RPBE relaxation of a bulk crystal, in our DFT code (2 atoms): 15 s on 16 vCPUs (AMD EPYC).", "RPBE single point, in our DFT code, 3 runs (52 to 105 atoms): 239 to 621 s each on 16 vCPUs (AMD EPYC).", "r²SCAN transmission in our DFT code, 2 runs (205 atoms): 1,913 to 4,386 s each on 32 vCPUs (Intel Xeon).", "PBEsol transmission in our DFT code, 2 runs (205 atoms): 847 to 7,831 s each on 32 vCPUs (AMD EPYC, Intel Xeon).", "LAK transmission in our DFT code (205 atoms): 1,044 s on 32 vCPUs (AMD EPYC).", "PBEsol+SOC transmission in our DFT code (205 atoms): 360 s on one H100.", "r²SCAN transmission in our DFT code (205 atoms): 825 s on one H100."]}